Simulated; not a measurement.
{"formula": "RuO2", "space_group": "P4_2/mnm", "property": "relaxed structure and ground state", "method": {"name": "PBEsol", "program": "dft", "in_general": "The crystal is relaxed with density functional theory in a plane-wave PAW code, using PBEsol, a GGA functional, with spin. DFT starts from a learned potential's guess (PET-MAD or PET-OMat) where that lies near the starting structure, and from the starting structure too where the guess goes far. A few collinear magnetic orders are tried wherever a moment survives, and the relaxation keeps the starting symmetry unless such an order lowers it. All this is at 0 K, for perfectly ordered crystals, without zero-point energy, spin–orbit coupling, a Hubbard U or long-range dispersion forces."}, "values": {"volume_Å3_per_atom": 10.28, "density_g_per_cm3": 7.17, "formation_energy_eV_per_atom": -1.108, "band_gap_eV": 0.0, "magnetic_order": "none"}, "structure": {"cell": {"a": 4.465, "c": 3.093}, "sites": [["Ru", "2a", 0, 0, 0], ["O", "4f", 0.3061, 0.3061, 0]], "relaxed_in": "PBEsol", "starting_structure": "a measured one from the Crystallography Open Database", "before_relaxation": {"space_group": "P4_2/mnm", "cell": {"a": 4.492, "c": 3.107}, "sites": [["Ru", "2a", 0, 0, 0], ["O", "4f", 0.3058, 0.3058, 0]]}}, "measured": ["Measured at an unlisted temperature: a = 4.492 Å and c = 3.107 Å (Baur and Khan, Acta Crystallographica B, 1971; COD 9007541). The relaxed volume is 1.6% smaller. In the measured cell, the relaxed fractional coordinates put every atom within 0.01 Å of its measured place."], "notes_on_the_results": {"notes": ["Relaxed RuO₂: space group P4_2/mnm, 6 atoms in the primitive cell, 10.28 Å³ per atom, 7.17 g/cm³", "Neighbours: Ru has 6 O (2 at 1.93 and 4 at 1.97 Å) [RuO₆ octahedron, angles 77 to 103°]. O has 3 Ru (1 at 1.93 and 2 at 1.97 Å). The shortest Ru–Ru distance is 3.09 Å.", "Formation energy: −1.108 eV per atom, from hcp Ru (space group P6_3/mmc) and O₂ molecules.", "Magnetism: no moments. No lower state came from starting with parallel or opposed spins.", "Band gap (PBEsol): none, so it is a metal. The density of states at the Fermi level, averaged over about 0.1 eV, is 0.57 per eV per atom."]}, "run_times": {"this_calculation": ["PBEsol single point, 13 runs: from 2 s (6 atoms, 320 k-points, light settings) to 17 s (12 atoms, 160 k-points, spin-polarised, light settings) on 4 vCPUs, summing to 93 s.", "PBEsol relaxation, 2 runs (6 atoms, 4 steps): 12 s (588 k-points) and 20 s (1,408 k-points) on 4 vCPUs (Intel Xeon).", "PBEsol single point with band energies (6 atoms, 686 k-points, bands at 328 k-points): 9 s on 4 vCPUs (Intel Xeon).", "Together these used 8.9 vCPU-minutes."]}}